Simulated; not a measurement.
{"formula": "BiCmCl6", "space_group": "C2", "property": "band gap", "method": {"name": "HSE06, without phonons or spin–orbit coupling, but for the values that name the coupling", "program": "dft", "known_error": "We have no test on such magnets, and in our tests on four magnetic dioxides of actinides HSE06 missed the measured gap by 0.3 eV on average."}, "notes": ["The least direct gap is taken within one spin.", "HSE06's band edges were sought on its k-mesh, at points where the ground state's bands lie at or near their edges, and where its own levels pointed to a narrower gap. So a place that symmetry doesn't fix is usually taken from those bands, and is only rough.", "That is with the moments along c, and is only an estimate, since a magnet's band edges may be other states in the two methods.", "Coordinates of k are in the reciprocal axes of the conventional cell.", "The remaining notes are on the crystal's structure and ground state.", "Nearly all the compounds of Cm from which the hull is built are copies of like elements' compounds, so a missing competing phase is likelier than usual.", "r²SCAN+rVV10 can choose the wrong magnetic order, or give one to a crystal that really has none."], "caution": "The crystal's structure or ground state is in some doubt; see the notes after the results.", "values": {"band_gap_eV": 5.0, "gap_type": "between opposite spins", "valence_top_at": "near k = (0.18, 0.04, 0.32)", "conduction_bottom_at": "near k = (0.33, 1, 0)", "least_direct_gap_eV": 5.05, "least_direct_gap_at": "near k = (0.18, 0.04, 0.32)", "band_gap_with_spin_orbit_eV": 4.2}, "structure": {"cell": {"a": 7.04, "b": 12.124, "c": 6.307, "beta": 111.66}, "sites": [["Bi", "2a", 0, 0, 0], ["Cm", "2a", 0, 0.3326, 0], ["Cl", "4c", 0.2276, 0.1663, 0.2598], ["Cl", "4c", 0.2409, 0.3409, 0.7485], ["Cl", "4c", 0.2417, 0.9911, 0.749]], "relaxed_in": "r²SCAN+rVV10", "starting_structure": "a guess, made by putting other elements into another crystal's structure, with its cell estimated from like compounds, by learned potentials and a fit to DFT's volumes"}, "ground_state": {"method": "r²SCAN+rVV10", "program": "dft", "energy_above_hull_meV_per_atom": 65, "band_gap_eV": 3.81, "band_gap_with_spin_orbit_eV": 3.01, "magnetic_order": "ferromagnetic", "kind_of_order_is_decided_in_this_method": false}, "notes_on_the_results": {"notes": ["The valence top is in the majority spin, and the conduction bottom in the other.", "The gap with spin–orbit coupling is HSE06's, less the 0.80 eV that the coupling takes from the gap in r²SCAN+rVV10 on this structure.", "The remaining notes are on the crystal's structure and ground state.", "The magnetic order is undecided, since the lowest states are too close to rank with confidence.", "The gap depends on the order: in r²SCAN+rVV10 and on the same k-points, another state, with opposed spins and no net moment, has a gap that is 0.07 eV wider."]}, "run_times": {"this_property": ["HSE06 single point with band energies (8 atoms, 3×3×3 k-mesh, bands at 8 k-points, spin-polarised): 2.1 min on 16 vCPUs (Intel Xeon)."]}}